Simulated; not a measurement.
{"material": "amorphous SiO₂/largely crystalline HfO₂ with an oxide layer of 50% Al and 50% Ge", "family": "dipole layers between amorphous silica and largely crystalline hafnia", "design": {"dopant": "Ge", "codopant": "Al", "share": 50}, "added_cations_1e14_per_cm2": {"Al": 3.63, "Ge": 3.63}, "method": "Learned potentials made this structure. NEP89 quenched the two films, and PET-MAD relaxed them, and then, with every mass set to 25 u, melted the middle of the stack at 5000 K, held it at 3200 K for 4.5 ps, cooled it to 1400 K in 9 ps and then to 100 K, and relaxed it. r²SCAN at 500 eV (PAW, Γ point, dipole correction) then relaxed it for up to 12 steps, towards 0.12 eV/Å. Atoms tagged 0 stayed where the potentials put them, and those tagged 2 moved as one body. The undoped stacks' and crystalline oxides' values were calculated beforehand in the DFT code, with the same PAW files. A threshold shift is the vacuum step of a blank, which is the same stack with a layer of HfO₂, less this stack's.", "check_against_measurements": "This method missed its check: for six elements, differences between mean shifts were 0.32 V off, where 0.25 was allowed and predicting no change gives 0.44. That supports a large change's direction, and not its size. The other quantities are unchecked. Measured with Al alone, in other stacks: +40 mV for each 10¹⁴/cm² (Suarez-Segovia et al., IEEE Electron Device Letters), and +0.12 V for 0.56 nm of its oxide (Zheng et al., IEEE Transactions on Electron Devices, 2022). No measured shift was compared for Ge.", "limits": "There is no silicon channel, gate metal or fixed charge, and the layer was put at the interface by hand. The potentials have no explicit long-range electrostatics. PET-MAD's energies favour large dipoles more than r²SCAN's do, so it probably exaggerates differences between layers. The slab's free faces can set its gap. The melt's height is fixed by an assumed volume for each oxide, which the added thickness mostly repeats.", "note": "This is one small glass. Its step scatters from glass to glass by 0.6 to 1.2 V, depending on the layer, so only the mean of many is a prediction. A state's shares are as the DFT code divides it among the atoms, and another division would give other shares.", "zero_of_the_shifts": "The blank only adds HfO₂ to HfO₂, which should shift nothing, yet its vacuum step lies 0.26 ± 0.05 V from that of the stack with no layer, for an unknown cause. So the zero of these shifts is unsure by about that much, and those from the blank were mostly more negative than the measured ones.", "threshold_shift_of_all_cells_V": {"mean": 0.237, "standard_error": 0.084, "cells": 124, "mean_from_the_stack_with_no_layer": 0.502}, "r2SCAN": {"vacuum_step_hafnia_less_silica_eV": -1.758, "slab_gap_eV": 3.962, "highest_filled_state_shares": {"O": 0.94, "Si": 0.0, "Hf": 0.02, "Ge": 0.0, "Al": 0.04}, "lowest_empty_state_shares": {"O": 0.55, "Si": 0.01, "Hf": 0.31, "Ge": 0.12, "Al": 0.01}, "threshold_shift_V": 0.463, "largest_force_left_eV_per_angstrom": 0.101, "dopants": {"Al": {"effective_coordination_number": 3.95, "oxygen_bond_angstrom": 1.76, "share_of_its_oxygens_on_Si": 0.44, "share_of_its_oxygens_on_Hf": 0.5}, "Ge": {"effective_coordination_number": 4.08, "oxygen_bond_angstrom": 1.773, "share_of_its_oxygens_on_Si": 0.31, "share_of_its_oxygens_on_Hf": 0.69}}, "Si_O_Si_bridges": 40, "oxygens_on_one_Si": 16, "O_O_bonds": 0}, "structure_from_the_learned_potentials": {"cell_angstrom": [10.5, 10.5, 29.0], "elements": "O O Si O O O O Si O O O Si O O O Si O Si Si O O O O O O O Si O Si Si O O O Si O O Si O Si O Si O O O O Si O O Si O Si O O O O Si O O Si O O Si Si O O Si Si O Si Si O O O O Hf O O O O O O O O O Hf Hf O Hf Hf O O Hf O Hf O O O Hf O Hf Hf O O O O O O Hf Hf O O O Hf Hf O O Hf O Hf O O Hf O O O Hf O O O O Hf Hf O Hf O O O Hf O O O O Hf Hf O Ge O O O O O O O Ge Al O Ge O Al Al O O Al Ge O O", "tags": "1000100110000110010010110010011010101111100110011111001110000100111100112212111222122212111221121121212122212211121212112222122111122211211121211111111111111111111111", "positions_angstrom": [[6.389, 9.283, 9.984], [10.329, 9.98, 5.539], [3.38, 1.358, 6.242], [6.757, 5.049, 8.436], [0.486, 9.446, 10.194], [6.169, 8.656, 5.739], [4.841, 9.188, 7.921], [0.034, 9.437, 11.787], [2.876, 2.259, 10.438], [3.032, 5.545, 5.314], [8.821, 7.913, 5.615], [7.364, 7.682, 6.282], [7.902, 3.769, 6.467], [9.077, 10.1, 14.877], [4.325, 1.348, 12.368], [0.332, 0.782, 6.357], [10.494, 8.426, 7.647], [4.021, 2.098, 9.266], [10.331, 9.633, 8.736], [9.469, 2.91, 8.463], [8.996, 5.088, 9.838], [4.723, 3.605, 9.063], [3.844, 8.763, 10.279], [4.872, 0.776, 9.724], [10.488, 4.592, 6.759], [1.016, 7.548, 5.348], [9.972, 3.819, 9.727], [3.54, 8.05, 5.976], [9.413, 3.357, 6.902], [3.673, 7.23, 10.826], [5.8, 3.215, 13.819], [0.295, 0.471, 7.961], [9.875, 3.09, 11.175], [10.304, 8.426, 6.017], [2.16, 6.786, 10.984], [1.853, 0.997, 5.922], [8.089, 9.879, 13.57], [3.253, 8.996, 13.732], [3.424, 2.678, 11.923], [6.486, 4.796, 10.851], [9.753, 3.81, 12.678], [9.912, 2.078, 6.035], [6.963, 6.157, 5.978], [7.657, 7.121, 10.231], [0.894, 4.486, 9.237], [3.625, 4.202, 6.08], [1.872, 6.428, 7.479], [7.255, 8.462, 13.785], [7.611, 8.479, 9.343], [1.138, 10.477, 12.382], [4.949, 4.647, 10.336], [0.163, 7.993, 12.44], [3.558, 1.579, 7.849], [3.666, 2.724, 5.39], [4.144, 4.091, 11.658], [4.93, 9.672, 9.468], [4.44, 6.127, 9.9], [4.324, 0.111, 5.775], [2.386, 6.914, 5.996], [5.187, 4.408, 6.447], [7.48, 7.823, 7.882], [3.655, 7.451, 13.696], [4.714, 9.126, 6.32], [2.556, 3.998, 7.303], [5.804, 8.715, 16.284], [7.481, 5.563, 9.817], [7.001, 4.189, 14.286], [10.389, 2.874, 13.831], [6.7, 4.818, 6.824], [1.29, 4.928, 7.715], [4.395, 7.128, 12.314], [8.758, 9.595, 9.172], [6.461, 5.785, 23.622], [1.211, 8.539, 21.861], [1.401, 2.885, 15.031], [1.203, 5.811, 21.67], [9.72, 4.523, 20.038], [2.234, 6.541, 13.75], [7.293, 3.605, 15.83], [4.715, 8.541, 21.85], [4.713, 0.566, 21.665], [6.461, 0.535, 23.617], [4.448, 0.757, 14.796], [2.958, 5.786, 23.616], [9.964, 9.659, 22.159], [8.209, 1.822, 23.254], [5.36, 7.577, 18.66], [8.21, 7.071, 23.252], [1.288, 0.652, 19.58], [2.95, 1.927, 19.07], [7.748, 7.349, 16.433], [4.711, 1.824, 23.248], [4.71, 3.289, 21.859], [2.98, 3.944, 17.931], [6.591, 4.989, 19.949], [9.961, 8.224, 23.686], [3.889, 10.076, 17.522], [6.938, 8.728, 18.001], [6.459, 8.226, 23.673], [4.798, 5.729, 19.456], [4.711, 7.076, 23.243], [7.903, 2.632, 18.196], [6.459, 2.976, 23.683], [3.295, 4.514, 19.901], [1.207, 3.286, 21.858], [9.958, 5.782, 23.622], [8.217, 8.536, 21.861], [3.989, 7.89, 16.968], [9.956, 4.406, 22.152], [9.957, 2.974, 23.679], [8.338, 7.803, 19.134], [10.343, 5.986, 15.377], [8.332, 5.865, 19.615], [2.957, 4.407, 22.152], [0.688, 10.241, 17.854], [2.964, 8.225, 23.673], [2.684, 0.317, 13.443], [9.964, 0.533, 23.631], [10.337, 0.357, 16.159], [2.964, 10.011, 20.063], [2.958, 2.975, 23.679], [2.964, 9.658, 22.148], [8.216, 0.56, 21.674], [4.712, 5.811, 21.666], [5.223, 4.202, 17.863], [1.209, 1.822, 23.251], [2.965, 0.534, 23.615], [2.224, 4.643, 15.722], [2.204, 7.688, 16.14], [6.2, 1.908, 19.948], [7.944, 1.044, 19.593], [6.461, 4.407, 22.153], [8.207, 3.282, 21.859], [1.208, 7.073, 23.25], [8.84, 5.243, 17.736], [3.543, 6.066, 17.804], [8.208, 5.81, 21.67], [9.862, 3.475, 18.253], [6.427, 9.936, 19.656], [10.146, 9.762, 20.094], [1.206, 0.564, 21.67], [1.504, 0.73, 15.07], [6.467, 9.658, 22.148], [4.607, 0.751, 19.538], [1.117, 4.225, 18.071], [1.536, 6.249, 15.436], [5.575, 1.536, 17.348], [0.148, 5.128, 12.524], [10.268, 7.822, 17.425], [10.013, 1.828, 19.458], [2.445, 2.607, 13.228], [10.416, 2.309, 16.496], [8.473, 10.2, 17.939], [6.586, 7.443, 15.036], [5.625, 1.51, 13.614], [9.012, 9.9, 12.212], [6.476, 3.125, 17.296], [6.721, 5.777, 14.441], [9.82, 9.012, 18.558], [1.038, 6.55, 12.265], [4.596, 7.118, 15.006], [7.025, 0.571, 13.48], [9.342, 6.602, 16.665], [4.118, 0.983, 16.474], [3.043, 2.382, 16.47], [8.237, 4.045, 13.231]]}, "structure_after_r2SCAN": {"cell_angstrom": [10.5, 10.5, 29.0], "elements": "O O Si O O O O Si O O O Si O O O Si O Si Si O O O O O O O Si O Si Si O O O Si O O Si O Si O Si O O O O Si O O Si O Si O O O O Si O O Si O O Si Si O O Si Si O Si Si O O O O Hf O O O O O O O O O Hf Hf O Hf Hf O O Hf O Hf O O O Hf O Hf Hf O O O O O O Hf Hf O O O Hf Hf O O Hf O Hf O O Hf O O O Hf O O O O Hf Hf O Hf O O O Hf O O O O Hf Hf O Ge O O O O O O O Ge Al O Ge O Al Al O O Al Ge O O", "tags": "1000100110000110010010110010011010101111100110011111001110000100111100112212111222122212111221121121212122212211121212112222122111122211211121211111111111111111111111", "positions_angstrom": [[6.416, 9.251, 9.985], [10.329, 9.98, 5.539], [3.38, 1.358, 6.242], [6.757, 5.049, 8.436], [0.584, 9.444, 10.142], [6.169, 8.656, 5.739], [4.841, 9.188, 7.921], [0.296, 9.548, 11.753], [2.958, 2.251, 10.446], [3.032, 5.545, 5.314], [8.821, 7.913, 5.615], [7.364, 7.682, 6.282], [7.902, 3.769, 6.467], [9.388, 10.289, 14.802], [4.596, 1.528, 12.265], [0.332, 0.782, 6.357], [10.494, 8.426, 7.647], [4.068, 2.099, 9.245], [10.331, 9.633, 8.736], [9.469, 2.91, 8.463], [9.002, 5.014, 9.888], [4.723, 3.605, 9.063], [3.872, 8.869, 10.254], [4.996, 0.822, 9.659], [10.488, 4.592, 6.759], [1.016, 7.548, 5.348], [10.026, 3.794, 9.725], [3.54, 8.05, 5.976], [9.413, 3.357, 6.902], [3.792, 7.308, 10.715], [6.063, 3.386, 13.755], [0.295, 0.471, 7.961], [10.09, 3.086, 11.179], [10.304, 8.426, 6.017], [2.291, 6.867, 10.912], [1.853, 0.997, 5.922], [8.399, 10.07, 13.502], [3.59, 9.112, 13.591], [3.584, 2.782, 11.855], [6.485, 4.839, 10.838], [10.023, 3.912, 12.626], [9.912, 2.078, 6.035], [6.963, 6.157, 5.978], [7.749, 7.109, 10.219], [0.916, 4.5, 9.231], [3.625, 4.202, 6.08], [1.872, 6.428, 7.479], [7.616, 8.619, 13.659], [7.646, 8.464, 9.343], [1.455, 10.58, 12.255], [4.976, 4.73, 10.243], [0.429, 8.149, 12.512], [3.558, 1.579, 7.849], [3.666, 2.724, 5.39], [4.135, 4.252, 11.568], [4.992, 9.716, 9.437], [4.513, 6.208, 9.743], [4.324, 0.111, 5.775], [2.386, 6.914, 5.996], [5.187, 4.408, 6.447], [7.48, 7.823, 7.882], [3.99, 7.566, 13.551], [4.714, 9.126, 6.32], [2.556, 3.998, 7.303], [6.238, 8.854, 16.139], [7.517, 5.555, 9.812], [7.301, 4.322, 14.188], [10.689, 3.09, 13.847], [6.7, 4.818, 6.824], [1.29, 4.928, 7.715], [4.636, 7.199, 12.138], [8.778, 9.596, 9.199], [7.006, 6.016, 23.477], [1.756, 8.77, 21.716], [1.746, 3.027, 14.991], [1.748, 6.042, 21.525], [10.248, 4.749, 19.897], [2.564, 6.671, 13.647], [7.68, 3.714, 15.693], [5.26, 8.772, 21.704], [5.258, 0.797, 21.519], [7.006, 0.766, 23.472], [4.787, 0.877, 14.675], [3.504, 6.018, 23.47], [10.509, 9.89, 22.014], [8.754, 2.053, 23.109], [5.845, 7.764, 18.523], [8.755, 7.302, 23.106], [1.814, 0.822, 19.418], [3.472, 2.116, 18.945], [8.188, 7.508, 16.283], [5.256, 2.055, 23.103], [5.255, 3.521, 21.714], [3.474, 4.112, 17.801], [7.12, 5.185, 19.82], [10.506, 8.455, 23.541], [4.316, 10.201, 17.378], [7.409, 8.898, 17.845], [7.004, 8.457, 23.528], [5.316, 5.906, 19.305], [5.256, 7.307, 23.098], [8.4, 2.751, 18.024], [7.004, 3.207, 23.538], [3.796, 4.726, 19.774], [1.752, 3.518, 21.713], [10.503, 6.013, 23.477], [8.762, 8.767, 21.716], [4.423, 8.052, 16.833], [10.501, 4.637, 22.006], [10.502, 3.205, 23.534], [8.811, 8.005, 18.998], [10.775, 6.098, 15.266], [8.843, 6.071, 19.476], [3.502, 4.638, 22.006], [1.182, 10.384, 17.724], [3.509, 8.456, 23.527], [2.97, 0.42, 13.36], [10.509, 0.764, 23.485], [10.662, 0.498, 16.1], [3.494, 10.217, 19.928], [3.503, 3.206, 23.533], [3.509, 9.889, 22.002], [8.761, 0.791, 21.528], [5.257, 6.042, 21.521], [5.714, 4.337, 17.77], [1.754, 2.053, 23.105], [3.51, 0.765, 23.47], [2.683, 4.773, 15.597], [2.637, 7.803, 16.052], [6.75, 2.094, 19.802], [8.488, 1.209, 19.443], [7.006, 4.638, 22.008], [8.752, 3.514, 21.714], [1.753, 7.304, 23.105], [9.276, 5.396, 17.604], [4.055, 6.208, 17.661], [8.753, 6.041, 21.524], [10.337, 3.662, 18.145], [6.95, 10.13, 19.492], [10.648, 9.947, 19.951], [1.751, 0.795, 21.524], [1.83, 0.849, 14.989], [7.012, 9.89, 22.003], [5.144, 0.961, 19.4], [1.6, 4.363, 17.904], [1.968, 6.368, 15.348], [6.007, 1.659, 17.234], [0.366, 5.247, 12.399], [10.714, 7.95, 17.293], [10.524, 2.019, 19.343], [2.684, 2.68, 13.193], [10.811, 2.438, 16.441], [9.005, 10.365, 17.764], [6.978, 7.595, 14.908], [5.908, 1.685, 13.488], [9.307, 10.095, 12.149], [6.936, 3.238, 17.186], [7.088, 5.918, 14.368], [10.333, 9.163, 18.425], [1.252, 6.681, 12.253], [4.976, 7.286, 14.841], [7.32, 0.748, 13.421], [9.768, 6.748, 16.524], [4.526, 1.122, 16.358], [3.466, 2.522, 16.37], [8.495, 4.148, 13.112]]}, "run_times": ["melt and quench of 2 cells with the learned potential PET-MAD, 64 runs (166 atoms): 2,075 to 5,449 s each on 4 vCPUs (AMD EPYC, Intel Xeon).", "r²SCAN relaxation, 128 runs (166 atoms): 101 to 726 s each on 16 vCPUs (AMD EPYC, Intel Xeon).", "HSE06 single point, 4 runs (166 atoms): 355 to 490 s each on 16 vCPUs (AMD EPYC)."]}